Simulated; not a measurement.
{"formula": "Pd4Bi", "space_group": "Imma", "property": "Bader charges", "method": {"name": "r²SCAN, with Bader's analysis of the density", "program": "our DFT code", "known_error": "In our tests on over 100 crystals, our DFT code's and VASP's mean charges of an element differed by 0.01 e in the median, and by about 0.3 e at most, in perchlorates, where our DFT code's match a calculation with all the electrons."}, "notes": ["A Bader charge is not an oxidation state: in a salt it's usually smaller, and in an alloy it also counts how the atoms share the space.", "Our own script averages the atoms' charges, and gives any maximum of the density on a bond between two like atoms of a non-metal or metalloid to those atoms.", "Electrons between the atoms, as in an electride, count as an atom's unless the density has a maximum there.", "The values leave out spin–orbit coupling."], "values": {"mean_charges_e": {"Pd": -0.17, "Bi": 0.69}, "mean_basin_volumes_Å3": {"Pd": 16.5, "Bi": 18.9}}, "structure": {"cell": {"a": 4.271, "b": 5.616, "c": 14.195}, "sites": [["Pd", "4a", 0, 0, 0], ["Pd", "4e", 0, 0.25, 0.3999], ["Pd", "8h", 0, 0.0089, 0.1936], ["Bi", "4e", 0, 0.25, 0.6095]], "relaxed_in": "r²SCAN", "starting_structure": "a calculated one from the Alexandria database"}, "ground_state": {"method": "r²SCAN", "program": "our DFT code", "energy_above_hull_meV_per_atom": 84, "magnetic_order": "none"}, "notes_on_the_results": {"notes": ["The remaining notes are on the crystal's structure and ground state.", "Another structure of this formula, one from our own calculations in space group I4/m, lies 81 meV per atom below the crystal."]}, "run_times": {"this_property": ["Our DFT code, r²SCAN single point with Bader charges (10 atoms, 560 k-points): 42 s on 4 vCPUs (Intel Xeon)."]}}